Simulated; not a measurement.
{"formula": "Y3RhCu2", "space_group": "P4/mmm", "property": "Bader charges", "method": {"name": "r²SCAN, with Bader's analysis of the density", "program": "our DFT code", "known_error": "In our tests on over 100 crystals, our DFT code's and VASP's mean charges of an element differed by 0.01 e in the median, and by about 0.3 e at most, in perchlorates, where our DFT code's match a calculation with all the electrons."}, "notes": ["Sites are numbered by element in the order of the structure's list, and are given only where an element's atoms differ by 0.05 e or more.", "A Bader charge is not an oxidation state: in a salt it's usually smaller, and in an alloy it also counts how the atoms share the space.", "Our own script averages the atoms' charges, and gives any maximum of the density on a bond between two like atoms of a non-metal or metalloid to those atoms.", "Electrons between the atoms, as in an electride, count as an atom's unless the density has a maximum there."], "values": {"mean_charges_e": {"Y": 1.55, "Rh": -1.79, "Cu": -1.44}, "charges_of_unlike_sites_e": {"Y1": 1.52, "Y2": 1.57}, "mean_basin_volumes_Å3": {"Y": 15.9, "Rh": 26.7, "Cu": 24.4}}, "structure": {"cell": {"a": 3.449, "c": 10.362}, "sites": [["Y", "1a", 0, 0, 0], ["Y", "2g", 0, 0, 0.3374], ["Rh", "1d", 0.5, 0.5, 0.5], ["Cu", "2h", 0.5, 0.5, 0.1694]], "relaxed_in": "r²SCAN", "starting_structure": "a calculated one from the Alexandria database"}, "ground_state": {"method": "r²SCAN", "program": "our DFT code", "energy_above_hull_meV_per_atom": 37, "magnetic_order": "none"}, "run_times": {"this_property": ["Our DFT code, r²SCAN single point with Bader charges (6 atoms, 726 k-points): 11 s on 4 vCPUs (AMD EPYC)."]}}